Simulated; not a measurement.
{"formula": "Rb2NaRuF6", "space_group": "Fm-3m", "property": "refractive index and optical absorption", "method": {"name": "r²SCAN by independent particles, moved to HSE06's gap, without excitons, local fields, phonons or spin–orbit coupling", "program": "dft", "known_error": "We have no test on magnets, and in our tests on 54 other crystals with direct gaps over 1.2 eV, it missed the refractive index measured below the gap by 3% on average."}, "notes": ["The onsets share the error of HSE06's gap. In our one test on a magnet of a 4d or 5d metal HSE06's gap was about 2 eV wider than the measured one, and in 44 magnetic insulators of 3d metals it missed by 0.7 eV on average.", "The remaining notes are on the crystal's structure and ground state.", "r²SCAN can choose the wrong magnetic order, or give one to a crystal that really has none."], "caution": "Some of these results are doubtful; see the notes after them.", "values": {"refractive_index_at_long_wavelengths": 1.52, "electronic_permittivity": 2.32, "refractive_index_at_589_nm": 1.53, "abbe_number": null, "onset_of_direct_absorption_at_1_per_μm_eV": 4.11, "onset_above_band_gap_eV": 1.41, "onset_of_direct_absorption_at_10_per_μm_eV": 7.36, "direct_absorption_at_589_nm_per_μm": 0, "efficiency_of_an_ideal_solar_cell_0.5_μm_thick_by_direct_absorption_percent": 0.2}, "structure": {"cell": {"a": 8.502}, "sites": [["Rb", "8c", 0.25, 0.25, 0.25], ["Na", "4a", 0, 0, 0], ["Ru", "4b", 0.5, 0.5, 0.5], ["F", "24e", 0.2642, 0, 0]], "relaxed_in": "r²SCAN", "starting_structure": "a calculated one from the Materials Project"}, "ground_state": {"method": "r²SCAN", "program": "dft", "energy_above_hull_meV_per_atom": 0, "magnetic_order": "antiferromagnetic", "kind_of_order_is_decided_in_this_method": false}, "notes_on_the_results": {"notes": ["Every transition is moved up by 1.86 eV, which makes the least direct gap 2.70 eV, as in HSE06. That is also its band gap.", "The transition across r²SCAN's least direct gap is forbidden or nearly so: its Kane energy 2|p|²/m is under 0.01 eV. No transition at that point up to 3.0 eV higher has a mean Kane energy of 1 eV.", "Direct absorption that is under 1 per μm, but can still matter in a thick piece, begins at the least direct gap of 2.70 eV.", "Some polarisation reaches 1 per μm at 4.10 eV, but from 4.20 to 7.09 eV none does, and only at 8.51 eV do they all. In between, the strongest absorption falls back to 0.00 per μm, at 5.32 eV.", "Up to 10 eV, the mean ε₂, smoothed by 0.1 eV, has peaks of 1.6 at 7.5 eV and 1.6 at 9.0 eV.", "The mean index rises by 0.0079 from 656 to 486 nm, for an Abbe number of 67.5, which doesn't count, since the crystal absorbs at or near those wavelengths.", "Sunlight (AM1.5G) offers 4.0 mA/cm² above the band gap of 2.70 eV, of which a film 500 nm thick on a mirror, with no reflection at its front, absorbs 0.1. With only the radiative loss of a perfect absorber with that gap, a film's efficiency would be 0.2%. That is as uncertain as the absorption near the edge.", "The shift exceeds the gap that it corrects, so the strength of the absorption near the edge is uncertain. Where that absorption is strong, the index is uncertain too, even at long wavelengths. In a magnet one shift for all transitions is crude, and those within an ion's own shell, which colour many such crystals, are missing. Its magnetic order, with its orbitals, has less symmetry than the given structure, and so adds to any difference between polarisations. Domains, or warmth, would average that part out.", "A weaker band lies below the main absorption, and the onset at 1 per μm may be either's.", "The remaining notes are on the crystal's structure and ground state.", "The magnetic order is undecided, since the lowest states are too close to rank with confidence.", "A distortion to a lower symmetry strains the crystal by up to 1.1% and shifts atoms by up to 0.02 Å, which is averaged out in the structure that is given.", "Without a U, the gap in r²SCAN of a compound with moments on an open d shell can be several times too narrow.", "The ground state leaves out spin–orbit coupling, which is strong on Ru, and can change or remove the moments, and with them the order and any gap."]}, "run_times": {"this_property": ["HSE06 single point with band energies (20 atoms, 32 k-points, bands at 3 k-points, spin-polarised): 59 s on 16 vCPUs (Intel Xeon).", "r²SCAN single point with independent-particle optics (20 atoms, 144 k-points, 72-point k-mesh for the optics, 159 bands, k·p interpolation between the k-points, spin-polarised): 51 s on 16 vCPUs (Intel Xeon).", "r²SCAN single point with independent-particle optics (20 atoms, 144 k-points, 1 k-point for the optics, 37 empty bands, spin-polarised): 29 s on 16 vCPUs (Intel Xeon).", "Together these used 37 vCPU-minutes."]}}